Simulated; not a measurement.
{"material": "amorphous SiO₂/largely crystalline HfO₂ with an oxide layer of 75% Rb and 25% Ge", "family": "dipole layers between amorphous silica and largely crystalline hafnia", "design": {"dopant": "Rb", "codopant": "Ge", "share": 25}, "added_cations_1e14_per_cm2": {"Ge": 1.81, "Rb": 5.44}, "method": "Learned potentials made this structure. NEP89 quenched the two films, and PET-MAD relaxed them, and then, with every mass set to 25 u, melted the middle of the stack at 5000 K, held it at 3200 K for 4.5 ps, cooled it to 1400 K in 9 ps and then to 100 K, and relaxed it. r²SCAN at 500 eV (PAW, Γ point, dipole correction) then relaxed it for up to 12 steps, towards 0.12 eV/Å. Atoms tagged 0 stayed where the potentials put them, and those tagged 2 moved as one body. The undoped stacks' and crystalline oxides' values were calculated beforehand in the DFT code, with the same PAW files. A threshold shift is the vacuum step of a blank, which is the same stack with a layer of HfO₂, less this stack's.", "check_against_measurements": "This method missed its check: for six elements, differences between mean shifts were 0.32 V off, where 0.25 was allowed and predicting no change gives 0.44. That supports a large change's direction, and not its size. The other quantities are unchecked. No measured shift was compared for Ge. No measured shift was compared for Rb.", "limits": "There is no silicon channel, gate metal or fixed charge, and the layer was put at the interface by hand. The potentials have no explicit long-range electrostatics. PET-MAD's energies favour large dipoles more than r²SCAN's do, so it probably exaggerates differences between layers. The slab's free faces can set its gap. The melt's height is fixed by an assumed volume for each oxide, which the added thickness mostly repeats.", "note": "This is one small glass. Its step scatters from glass to glass by 0.6 to 1.2 V, depending on the layer, so only the mean of many is a prediction. A state's shares are as the DFT code divides it among the atoms, and another division would give other shares.", "zero_of_the_shifts": "The blank only adds HfO₂ to HfO₂, which should shift nothing, yet its vacuum step lies 0.26 ± 0.05 V from that of the stack with no layer, for an unknown cause. So the zero of these shifts is unsure by about that much, and those from the blank were mostly more negative than the measured ones.", "threshold_shift_of_all_cells_V": {"mean": -1.638, "standard_error": 0.102, "cells": 123, "mean_from_the_stack_with_no_layer": -1.373}, "r2SCAN": {"vacuum_step_hafnia_less_silica_eV": -0.075, "slab_gap_eV": 4.054, "highest_filled_state_shares": {"O": 0.95, "Si": 0.0, "Hf": 0.05, "Rb": 0.0, "Ge": 0.0}, "lowest_empty_state_shares": {"O": 0.61, "Si": 0.21, "Hf": 0.04, "Rb": 0.13, "Ge": 0.01}, "threshold_shift_V": -0.841, "largest_force_left_eV_per_angstrom": 0.102, "dopants": {"Ge": {"effective_coordination_number": 3.93, "oxygen_bond_angstrom": 1.755, "share_of_its_oxygens_on_Si": 0.38, "share_of_its_oxygens_on_Hf": 0.5}, "Rb": {"effective_coordination_number": 5.24, "oxygen_bond_angstrom": 2.928, "share_of_its_oxygens_on_Si": 0.54, "share_of_its_oxygens_on_Hf": 0.42}}, "Si_O_Si_bridges": 46, "oxygens_on_one_Si": 5, "O_O_bonds": 0}, "structure_from_the_learned_potentials": {"cell_angstrom": [10.5, 10.5, 30.0], "elements": "O O O O O O O O O O Si O O Si O Si O Si Si Si O O Si O Si Si O O O O O O O O O Si Si Si Si O O O O Si Si Si Si O O O O O O Si O Si Si Si O Si Si O O O Si O O O O O O O O O Hf O O Hf O O O O Hf Hf O Hf Hf O O O O O O O Hf Hf Hf O O O Hf O O O O Hf O O O O O Hf Hf O O O O Hf O O O Hf Hf O O Hf Hf O O O Hf O Hf O O Hf Hf O Hf O Hf O O O O Rb O Rb Ge Ge O O Rb Rb O O Rb Rb O", "tags": "111111010110011001101100110001111110100000001100101011010100010101000000212212122222111121121111122112211112221212222211212122112222211111212211111111111111111", "positions_angstrom": [[1.58, 3.479, 11.793], [3.056, 5.44, 13.02], [9.25, 9.87, 11.198], [0.59, 1.088, 10.806], [0.72, 6.044, 12.419], [1.127, 4.201, 14.248], [4.453, 9.65, 7.054], [9.33, 10.323, 14.203], [8.537, 1.467, 6.606], [9.042, 6.299, 11.293], [4.526, 5.415, 12.381], [7.376, 3.233, 5.293], [0.946, 4.693, 7.295], [4.894, 2.777, 13.902], [5.672, 0.113, 10.844], [6.876, 3.673, 9.216], [5.668, 2.308, 6.818], [5.867, 0.184, 12.446], [0.736, 2.739, 10.601], [7.638, 4.477, 6.334], [7.507, 4.645, 10.301], [6.98, 2.115, 9.722], [7.037, 1.801, 6.078], [3.736, 7.984, 9.113], [1.83, 2.947, 15.015], [10.185, 10.342, 9.975], [4.227, 7.091, 6.707], [0.634, 2.072, 6.886], [2.06, 8.692, 7.188], [9.94, 8.219, 12.965], [5.108, 3.943, 12.704], [4.32, 5.842, 10.809], [7.436, 0.25, 12.802], [9.87, 3.696, 10.553], [9.013, 5.814, 13.958], [10.15, 5.696, 7.318], [9.684, 6.603, 12.776], [1.544, 3.213, 7.624], [5.978, 0.838, 9.465], [6.539, 0.26, 5.701], [0.088, 8.867, 9.02], [5.784, 6.479, 8.683], [7.687, 3.846, 7.832], [4.573, 2.698, 7.944], [6.054, 7.959, 12.474], [4.882, 7.056, 9.877], [0.469, 8.68, 7.438], [9.09, 5.178, 6.193], [5.832, 7.908, 10.865], [5.279, 3.87, 8.858], [5.2, 9.268, 13.011], [10.352, 9.984, 6.662], [4.974, 1.364, 13.056], [8.765, 9.498, 12.809], [9.738, 0.863, 8.793], [1.597, 4.773, 12.816], [5.798, 6.813, 7.076], [9.08, 5.123, 10.23], [4.536, 1.378, 8.9], [9.944, 0.983, 7.192], [3.575, 8.362, 7.524], [7.566, 8.276, 12.893], [6.461, 5.6, 6.247], [3.363, 2.806, 14.499], [6.073, 9.755, 6.917], [6.066, 2.854, 14.944], [9.519, 5.755, 8.812], [6.605, 8.215, 6.765], [3.15, 3.108, 7.283], [6.627, 10.364, 8.333], [1.504, 2.949, 9.212], [10.481, 7.232, 6.921], [4.671, 1.247, 22.89], [1.128, 1.994, 19.098], [1.169, 7.968, 24.279], [1.166, 9.222, 22.696], [7.951, 10.256, 18.969], [6.418, 5.383, 23.179], [4.687, 10.251, 19.01], [1.171, 6.496, 22.892], [6.417, 4.008, 24.649], [8.165, 9.224, 22.697], [9.918, 5.385, 23.179], [4.67, 2.716, 24.281], [4.736, 7.506, 18.982], [1.11, 3.473, 20.621], [9.764, 1.038, 19.03], [8.003, 5.008, 19.062], [8.168, 6.499, 22.889], [4.781, 5.018, 19.101], [2.889, 2.511, 20.891], [1.172, 3.97, 22.699], [6.433, 7.829, 20.868], [6.396, 2.564, 20.871], [3.034, 6.286, 19.357], [1.165, 8.842, 20.506], [2.906, 1.008, 19.456], [2.92, 1.569, 24.707], [2.918, 4.01, 24.658], [2.976, 10.345, 21.078], [8.122, 3.647, 20.539], [9.914, 1.57, 24.707], [2.92, 6.82, 24.707], [6.413, 5.1, 21.094], [8.024, 2.243, 18.877], [6.394, 6.33, 19.501], [9.948, 5.042, 20.925], [6.418, 9.26, 24.655], [8.169, 1.252, 22.881], [4.669, 6.498, 22.888], [6.392, 10.364, 21.058], [9.916, 0.134, 23.18], [4.615, 3.673, 20.586], [6.417, 6.817, 24.706], [9.918, 6.82, 24.705], [4.674, 9.223, 22.694], [4.666, 3.971, 22.698], [2.918, 0.134, 23.179], [2.963, 7.826, 20.772], [9.798, 2.509, 20.654], [1.168, 1.246, 22.896], [4.673, 8.925, 20.562], [4.67, 7.968, 24.279], [9.921, 10.336, 20.769], [2.919, 9.261, 24.648], [8.168, 2.718, 24.275], [6.341, 1.098, 19.472], [4.622, 2.217, 19.051], [8.168, 3.976, 22.694], [6.423, 1.567, 24.704], [8.168, 7.968, 24.28], [9.917, 4.011, 24.651], [6.421, 0.131, 23.179], [2.998, 5.099, 21.063], [9.85, 0.669, 16.938], [9.779, 6.31, 19.333], [8.167, 8.962, 20.516], [8.118, 7.487, 18.935], [1.168, 2.72, 24.284], [9.835, 7.817, 20.784], [2.919, 5.382, 23.184], [9.913, 9.261, 24.652], [1.123, 7.225, 19.172], [1.728, 3.354, 16.583], [1.547, 9.993, 18.937], [8.17, 3.143, 12.91], [1.262, 9.435, 15.412], [7.123, 0.513, 15.894], [0.159, 0.22, 15.412], [1.406, 4.916, 17.315], [0.924, 1.657, 14.694], [5.436, 6.585, 13.087], [7.962, 4.325, 16.268], [3.383, 8.706, 16.728], [10.258, 5.504, 17.401], [1.598, 4.619, 19.063], [2.138, 8.892, 12.777], [9.62, 7.714, 15.911], [2.689, 6.076, 17.239]]}, "structure_after_r2SCAN": {"cell_angstrom": [10.5, 10.5, 30.0], "elements": "O O O O O O O O O O Si O O Si O Si O Si Si Si O O Si O Si Si O O O O O O O O O Si Si Si Si O O O O Si Si Si Si O O O O O O Si O Si Si Si O Si Si O O O Si O O O O O O O O O Hf O O Hf O O O O Hf Hf O Hf Hf O O O O O O O Hf Hf Hf O O O Hf O O O O Hf O O O O O Hf Hf O O O O Hf O O O Hf Hf O O Hf Hf O O O Hf O Hf O O Hf Hf O Hf O Hf O O O O Rb O Rb Ge Ge O O Rb Rb O O Rb Rb O", "tags": "111111010110011001101100110001111110100000001100101011010100010101000000212212122222111121121111122112211112221212222211212122112222211111212211111111111111111", "positions_angstrom": [[1.639, 3.403, 11.757], [3.126, 5.298, 13.062], [9.273, 9.817, 11.154], [0.622, 1.039, 10.774], [0.784, 5.9, 12.554], [1.217, 3.867, 14.228], [4.453, 9.65, 7.054], [9.497, 10.209, 14.098], [8.537, 1.467, 6.606], [9.154, 6.19, 11.325], [4.564, 5.351, 12.351], [7.376, 3.233, 5.293], [0.946, 4.693, 7.295], [5.066, 2.733, 13.788], [5.746, 0.052, 10.819], [6.876, 3.673, 9.216], [5.668, 2.308, 6.818], [5.975, 0.099, 12.421], [0.758, 2.687, 10.593], [7.638, 4.477, 6.334], [7.53, 4.635, 10.295], [6.976, 2.115, 9.714], [7.037, 1.801, 6.078], [3.736, 7.984, 9.113], [2.011, 2.567, 14.849], [10.198, 10.322, 9.956], [4.227, 7.091, 6.707], [0.634, 2.072, 6.886], [2.06, 8.692, 7.188], [10.028, 8.133, 12.866], [5.205, 3.889, 12.569], [4.281, 5.844, 10.805], [7.536, 0.138, 12.793], [9.886, 3.629, 10.528], [9.04, 5.8, 14.003], [10.15, 5.696, 7.318], [9.762, 6.523, 12.815], [1.544, 3.213, 7.624], [5.978, 0.838, 9.465], [6.539, 0.26, 5.701], [0.088, 8.867, 9.02], [5.784, 6.479, 8.683], [7.687, 3.846, 7.832], [4.573, 2.698, 7.944], [6.12, 7.888, 12.453], [4.874, 7.044, 9.874], [0.469, 8.68, 7.438], [9.09, 5.178, 6.193], [5.856, 7.859, 10.85], [5.279, 3.87, 8.858], [5.289, 9.202, 12.992], [10.352, 9.984, 6.662], [5.121, 1.315, 12.98], [8.854, 9.39, 12.757], [9.738, 0.863, 8.793], [1.668, 4.616, 12.869], [5.798, 6.813, 7.076], [9.115, 5.067, 10.224], [4.536, 1.378, 8.9], [9.944, 0.983, 7.192], [3.575, 8.362, 7.524], [7.644, 8.168, 12.827], [6.461, 5.6, 6.247], [3.552, 2.72, 14.39], [6.073, 9.755, 6.917], [6.269, 2.854, 14.785], [9.519, 5.755, 8.812], [6.605, 8.215, 6.765], [3.15, 3.108, 7.283], [6.627, 10.364, 8.333], [1.504, 2.949, 9.212], [10.481, 7.232, 6.921], [5.031, 0.299, 22.72], [1.595, 1.288, 18.882], [1.529, 7.02, 24.11], [1.526, 8.274, 22.527], [8.407, 9.385, 18.803], [6.778, 4.436, 23.009], [5.017, 9.391, 18.85], [1.531, 5.549, 22.722], [6.777, 3.061, 24.48], [8.525, 8.276, 22.527], [10.278, 4.438, 23.01], [5.031, 1.769, 24.111], [5.107, 6.642, 18.818], [1.51, 2.674, 20.428], [10.274, 0.191, 18.917], [8.421, 4.148, 18.932], [8.528, 5.552, 22.72], [5.131, 4.165, 18.95], [3.289, 1.63, 20.728], [1.532, 3.023, 22.53], [6.796, 6.925, 20.724], [6.772, 1.648, 20.72], [3.394, 5.457, 19.192], [1.504, 8.013, 20.364], [3.284, 0.189, 19.309], [3.28, 0.621, 24.537], [3.278, 3.062, 24.488], [3.298, 9.438, 20.877], [8.52, 2.743, 20.368], [10.274, 0.623, 24.537], [3.28, 5.873, 24.538], [6.772, 4.166, 20.917], [8.398, 1.37, 18.757], [6.774, 5.456, 19.374], [10.29, 4.144, 20.819], [6.778, 8.313, 24.485], [8.529, 0.304, 22.711], [5.029, 5.551, 22.718], [6.769, 9.438, 20.868], [10.276, -0.814, 23.01], [5.019, 2.784, 20.406], [6.777, 5.87, 24.536], [10.278, 5.872, 24.536], [5.035, 8.276, 22.525], [5.026, 3.024, 22.529], [3.278, -0.813, 23.01], [3.327, 6.947, 20.608], [10.235, 1.621, 20.471], [1.528, 0.299, 22.727], [5.039, 8.043, 20.384], [5.03, 7.02, 24.109], [10.273, 9.442, 20.694], [3.279, 8.314, 24.478], [8.529, 1.77, 24.106], [6.752, 0.212, 19.319], [5.026, 1.358, 18.867], [8.529, 3.028, 22.524], [6.783, 0.62, 24.534], [8.528, 7.021, 24.111], [10.277, 3.064, 24.481], [6.781, -0.816, 23.009], [3.283, 4.167, 20.824], [10.228, 0.165, 16.781], [10.194, 5.441, 19.212], [8.54, 8.078, 20.348], [8.477, 6.621, 18.782], [1.529, 1.772, 24.114], [10.209, 6.918, 20.64], [3.28, 4.434, 23.014], [10.274, 8.314, 24.482], [1.503, 6.518, 18.974], [1.817, 2.75, 16.439], [1.664, 9.309, 18.818], [8.381, 2.988, 12.911], [1.469, 8.988, 15.168], [7.503, 0.638, 15.87], [0.446, -0.165, 15.206], [1.586, 4.336, 17.129], [1.305, 1.195, 14.4], [5.471, 6.523, 13.06], [7.914, 4.543, 16.084], [3.452, 7.935, 16.578], [10.516, 5.067, 17.103], [1.565, 3.995, 18.898], [2.248, 8.691, 12.566], [9.725, 7.565, 16.183], [3.04, 5.27, 17.11]]}, "run_times": ["melt and quench of 2 cells with the learned potential PET-MAD, 64 runs (159 atoms): 2,054 to 6,371 s each on 4 vCPUs (AMD EPYC, Intel Xeon).", "r²SCAN relaxation, 125 runs (159 atoms): 105 to 773 s each on 16 vCPUs (AMD EPYC, Intel Xeon).", "HSE06 single point, 4 runs (159 atoms): 440 to 1,208 s each on 16 vCPUs (AMD EPYC, Intel Xeon)."]}